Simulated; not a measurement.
{"property": "adsorption energy", "adsorbate": "CHF3", "adsorbate_name": "trifluoromethane", "adsorbate_formula": "CHF3", "surface": "bare cubic TaN(100), distorted", "series": ["Adsorption of the fluoromethanes on bare cubic TaN(100), distorted, changing the number of F", "Adsorption of compounds of C on bare cubic TaN(100), distorted, changing the ligands"], "definition": "The energy of the slab with one adsorbate, less those of the relaxed clean slab and the free adsorbate, so that a negative one means binding. It has no zero-point, thermal or spin–orbit term.", "method": "Plane-wave PAW DFT, with a dipole correction and Gaussian smearing of 0.2 eV, extrapolated to none. r²SCAN+rVV10 relaxed the slabs at a cutoff of 570 eV with a Γ-centred 3×3 mesh. rev-vdW-DF2 and vdW-DF2 each relaxed the lowest structure and its references again, with no search of its own (so a looser form may be lower in it) and with the slab scaled to its own lattice, at 510 eV (570 for vdW-DF2). The free adsorbate is in a box, at Γ with 0.01 eV of smearing. The DFT code's cutoffs are the middle of a smooth edge, and its single points have its search for lower electronic states. The slab's runs have no spin.", "slab": "The slab was cut from the bulk crystal, with 3 atomic layers. The lowest is held at the bulk's places. The best arrangements from annealing with the learned potential PET-MAD-S were at most 0.01 eV lower in DFT. Its cell has 48 Ta and 48 N, and one adsorbate on one side, which is 0.65 per nm².", "search": "The learned potential PET-MAD with D3 and another learned potential proposed poses from 208 starts and 48 further moves. DFT took a few steps in 10 trials, and went on to relax 4. The search was for the whole molecule, and didn't look for its reactions, whose products may lie much lower. Starts were put in contact, so a barrier may lie between the gas and a structure here.", "known_errors": "Against 5 measured energies of small molecules on RuO₂, IrO₂ and TiN, r²SCAN+rVV10 failed our check. It missed them by 0.47 eV on average (41% of their mean), mostly binding too strongly. The other methods' errors in the energies were 31% in rev-vdW-DF2, 17% in vdW-DF2 and 36% in RPBE. None of those adsorbates had F. Against the RPA on its own structures, on Cu, Ru, Mo and TiN, r²SCAN+rVV10 bound molecules more strongly by 0.42 eV on average (44%, in 38 cases), and atoms and radicals by 0.45 eV (12%, in 17). rev-vdW-DF2 did so by 21% and 13%. In 70 random cases, two searches that were at least as thorough as this one differed by over 0.05 eV in five (by up to 1.2 eV, or about 50%), and in a sixth only one of them found a minimum with the molecule whole. So a lower structure is missed in a few per cent or more. In 25 cases, 1.3 to 2 times the area moved the energy by 0.02 eV on average (1%), and 0.19 at most. On ten metallic faces two more held layers moved CO's and O's energies by 0.06 eV on average (2%), and by 0.13 at most. ", "notes": ["Real cubic TaN has vacancies. This perfect, thin slab distorts, which lifts one top N in four and lowers the energy by about 0.17 eV for each top Ta. That pattern is this cell's, not a measured one, and an adsorbate can change it.", "The energies here count from a higher, metastable form."], "adsorption_energy_eV": {"r²SCAN+rVV10": -0.45, "rev-vdW-DF2": -0.28, "vdW-DF2": -0.31}, "agreement": "The 3 functionals agree on the sign. They span 0.17 eV, or 38% of r²SCAN+rVV10's value.", "in_r²SCAN+rVV10": {"geometry": {"about": "A bond here is a distance within 0.4 Å of the sum of two covalent radii, or 0.3 Å with H.", "binding": "1 of its F is bonded to 1 Ta of the surface.", "bonds_to_the_surface": {"adsorbate F (which had bonds to 1 C) to surface Ta (which had 5 N among its neighbours)": {"ang": [2.47], "bond_index_ICOBI": [0.13]}}, "height_of_its_lowest_F_over_the_outermost_N_ang": 1.74, "its_most_changed_bonds_free_and_adsorbed_ang": {"C–F": [[1.338, 1.383], [1.338, 1.325], [1.339, 1.33]], "C–H": [[1.091, 1.088]]}, "largest_move_in_the_slab_but_for_H_ang": {"N": 0.05}, "shortest_distance_to_its_periodic_images_ang": 10.47}, "parts_of_the_energy_eV": {"straining_the_slab": 0.02, "straining_the_adsorbate": 0.04, "joining_the_two_in_those_shapes": -0.51}, "rVV10's_term_within_the_whole_eV": -0.21, "bader_charges_e": {"net_on_the_adsorbate's_atoms": -0.04, "at_its_closest_bonds_before_and_after": {"adsorbate F (which had bonds to 1 C)": [-0.67, -0.69], "surface Ta (which had 5 N among its neighbours)": [1.81, 1.85]}}, "dipole_of_the_free_adsorbate_debye": 1.56, "work_function_clean_and_covered_eV": [3.35, 3.22], "d_band_centre_of_the_clean_site_from_the_fermi_level_eV": {"Ta": 0.54}, "vibrations": {"about": "Harmonic and unscaled. The slab is fixed. Modes against the surface are rough, and those under 100 cm⁻¹ aren't listed.", "free_per_cm": [3102, 1376, 1375, 1133, 1128, 1125, 696, 503, 503], "adsorbed_per_cm": [3137, 1380, 1335, 1162, 1138, 976, 685, 507, 496, 141], "change_of_zero_point_energy_on_adsorption_eV": 0.02}, "other_relaxed_structures": [{"binding": "1 of its F is bonded to 1 Ta of the surface.", "closest_bonds": ["adsorbate F (which had bonds to 1 C) to surface Ta (which had 5 N among its neighbours), 2.63 Å"], "energy_from_the_same_zero_eV": -0.39}, {"binding": "Its F is near enough to the surface's Ta for a long or partial bond.", "closest_bonds": ["adsorbate F (which had bonds to 1 C) to surface Ta (which had 5 N among its neighbours), 2.74 Å"], "energy_from_the_same_zero_eV": -0.35}], "structure": {"about": "In Å, from the slab's nearest atom, with z along the outward normal.", "cell_ang": [[12.409, 0.0, 0.0], [0.0, 12.409, 0.0], [0.0, 0.0, 22.0]], "adsorbate": ["C 0.13 -0.72 3.37", "H 1.17 -0.96 3.14", "F -0.34 0.18 2.43", "F -0.03 -0.15 4.56", "F -0.64 -1.80 3.30"], "nearest_atoms_of_the_slab": ["Ta 0.00 0.00 0.00", "N 1.44 -1.49 0.73", "N -1.63 1.62 0.12", "N 1.48 1.63 0.31", "N -1.70 -1.49 0.12", "Ta 0.02 -2.94 -0.01", "Ta 2.86 -0.05 0.01", "Ta -3.34 0.15 -0.02", "Ta 0.01 3.26 -0.01", "Ta 2.87 -2.91 0.01"]}}, "as_the_other_functionals_relaxed_it": {"rev-vdW-DF2": {"lattice_longer_by_percent": 0.4, "bond_from_its_F_to_Ta_ang": 2.54}, "vdW-DF2": {"lattice_longer_by_percent": 2.9, "bond_from_its_F_to_Ta_ang": 2.62, "note": "Relaxed again without the adsorbate, its slab ended 0.05 eV below its first form in this functional, and its energies count from that lower one."}}, "orbital_levels_from_the_vacuum_eV": {"about": "An empty level within 1.2 eV of the vacuum is left out.", "r²SCAN+rVV10": {"free_adsorbate": {"highest_filled": -9.95}}}, "runs_below": "They are those on the slab with its adsorbate, and any that ran out of memory. The references' had like inputs, and are left out with their warnings. The first steps were stopped after six on purpose, which the DFT code can call a failure.", "run_times": ["run in the DFT code that needed more memory, 15 runs: 147 to 514 s each on 8 vCPUs (AMD EPYC, Intel Xeon).", "relaxations with a learned potential, and not DFT (101 atoms): 12 s on one shared H100.", "search for poses with the learned potential PET-MAD-S 1.6.0 and D3 (101 atoms): 1,367 s on 16 vCPUs (AMD EPYC).", "r²SCAN+rVV10 first steps from several poses in the DFT code, 3 runs (101 atoms): 1,087 to 1,908 s each on 16 vCPUs (AMD EPYC).", "r²SCAN+rVV10 relaxation, 4 runs (101 atoms): 474 to 1,029 s each on 16 vCPUs (AMD EPYC).", "r²SCAN+rVV10 forces at displaced structures, for vibrations, in the DFT code (101 atoms): 4,277 s on 16 vCPUs (AMD EPYC).", "r²SCAN+rVV10 single point, 3 runs (101 atoms): 483 to 1,082 s each on 16 vCPUs (AMD EPYC).", "rev-vdW-DF2 relaxation (101 atoms): 649 s on 16 vCPUs (AMD EPYC).", "rev-vdW-DF2 single point (101 atoms): 162 s on 16 vCPUs (AMD EPYC).", "vdW-DF2 relaxation (101 atoms): 1,116 s on 16 vCPUs (AMD EPYC).", "vdW-DF2 single point (101 atoms): 173 s on 16 vCPUs (AMD EPYC)."]}